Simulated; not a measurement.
{"formula": "MnRhIrAl", "space_group": "F-43m", "property": "plasma frequency and Fermi velocity", "method": {"name": "r²SCAN", "program": "The DFT code and BoltzTraP2 26.3.1", "known_error": "In our tests on 28 metals, its plasma frequencies missed the measured ones by 13% in the median and were mostly too high, most of all in the magnets Fe and FeSn, at 1.7 and 2.6 times the measured."}, "notes": ["BoltzTraP2 interpolated the bands from 213 irreducible k-points. The sums over the Fermi surface are at 300 K, without spin–orbit coupling, averaged over magnetic domains. The plasma frequency is Drude's, unscreened. All electrons are taken to have one mean free path λ, which isn't calculated. Correlations that make electrons heavier are left out.", "These are the figures of the magnetic order that is given, and can change much with that order.", "The remaining notes are on the crystal's structure and ground state.", "r²SCAN can give a metal moments that are too large, or that the real one lacks, and can choose the wrong order."], "caution": "The crystal's structure or ground state is in some doubt; see the notes after the results.", "structure": {"cell": {"a": 6.022}, "sites": [["Mn", "4a", 0, 0, 0], ["Rh", "4c", 0.25, 0.25, 0.25], ["Ir", "4d", 0.75, 0.75, 0.75], ["Al", "4b", 0.5, 0.5, 0.5]], "relaxed_in": "r²SCAN", "starting_structure": "a calculated one from the Alexandria database"}, "values": {"plasma_frequency_eV": 4.37, "rms_fermi_velocity_1e5_m_per_s": 4.73, "resistivity_times_mean_free_path_1e-16_ohm_m2": 12.8}, "ground_state": {"method": "r²SCAN", "program": "dft", "energy_above_hull_meV_per_atom": 20, "magnetic_order": "antiferromagnetic"}, "notes_on_the_results": {"notes": ["On their own k-mesh, these sums have 0.45 states per eV and atom at the Fermi level.", "The remaining notes are on the crystal's structure and ground state.", "In its magnetic order, a distortion shifts atoms by up to 0.01 Å, which is averaged out in the structure that is given."]}, "run_times": {"this_property": ["r²SCAN single point with band energies, 3 runs (8 atoms, 864 k-points, spin-polarised): from 13 s (bands at 98 k-points) to 33 s (bands at 320 k-points) on 16 vCPUs, summing to 63 s.", "BoltzTraP2, band interpolation and Boltzmann transport, 2 runs (8 atoms, 8 bands): 9 s (213 irreducible k-points) and 14 s (98 irreducible k-points) on 4 vCPUs (AMD EPYC).", "Together these used 18 vCPU-minutes."]}}